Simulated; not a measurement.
{"formula": "SrFe3(P2O7)2", "space_group": "P2_1/c", "property": "orbital make-up of the electronic states", "method": {"name": "r²SCAN+U (U = 2.5 eV on Fe), with Löwdin's projections of the states", "program": "our DFT code", "known_error": "In our tests on eleven compounds of Cr to Ni, VASP's U, which acts on other orbitals than our DFT code's, gave the d states 1 to 9 points more of the valence edge, in one made the lowest empty state another band's, and moved the d states' centre up by up to 0.4 eV and the anion's p down by up to 0.6 in the five where those were compared, while another choice of orbitals often changes a share by 10 to 60% of itself."}, "notes": ["Our DFT code projects the states on free atoms' orbitals, made orthogonal by Löwdin's method, and our own script averages over energy, so counts and shares are approximate.", "A shell's centre is the mean energy of the middle 80% of its filled states, over all its element's atoms, and its marks are the means around their 10% and 90% points. Its count includes its share of the bonds, so a formally empty shell has one too.", "Energies are from the valence-band top, and states are counted down to −12 eV. A shell may have gaps between its marks, so its centre is a mean and needn't be a level. Weight in a distant band can pull a mark far out, and the centre too.", "The U lowers the filled states of the shell that it acts on and raises the empty ones, so these figures depend on its size.", "The shares of the highest filled and the lowest empty state are means over any states that are degenerate with them. Those within 0.3 eV can differ, since a flatter band nearby can outweigh that state.", "The rest of the states lies in shells that aren't named, such as most elements' outer s, or in no orbital, as between the atoms. Most metals' empty p shells aren't projected on, so their neighbours' counts and shares take in part of that weight.", "The empty d shell of Sr is projected on for the shares, and not for the counts.", "The d shell of Sr is wide enough to take in part of the neighbours' states, so its weight in the filled states can be too high.", "The remaining notes are on the crystal's structure and ground state.", "In our tests on oxides, the gap in r²SCAN with a U missed measured ones by 0.5 eV on average, and was about as often too wide as too narrow.", "r²SCAN+U can choose the wrong magnetic order, or give one to a crystal that really has none."], "caution": "Some of these results are doubtful; see the notes after them.", "structure": {"cell": {"a": 7.569, "b": 7.756, "c": 9.605, "beta": 112.14}, "sites": [["Sr", "2a", 0, 0, 0], ["Fe", "2b", 0.5, 0, 0], ["Fe", "4e", 0.3104, 0.1236, 0.4715], ["P", "4e", 0.1026, 0.0544, 0.7033], ["P", "4e", 0.3875, 0.7048, 0.1932], ["O", "4e", 0.0971, 0.5108, 0.8049], ["O", "4e", 0.1171, 0.1789, 0.5876], ["O", "4e", 0.184, 0.6302, 0.1794], ["O", "4e", 0.2245, 0.1116, 0.865], ["O", "4e", 0.3416, 0.6246, 0.6099], ["O", "4e", 0.4713, 0.578, 0.1141], ["O", "4e", 0.5002, 0.7163, 0.3618]], "relaxed_in": "r²SCAN+U (U = 2.5 eV on Fe)", "starting_structure": "a calculated one from the Materials Project"}, "values": {"filled_shells": {"Fe 3d": {"electrons_per_atom": 6.2, "centre_eV": -3.3, "lower_mark_eV": -6.2, "upper_mark_eV": -0.4}, "P 3p": {"electrons_per_atom": 1.1, "centre_eV": -7.18, "lower_mark_eV": -10.7, "upper_mark_eV": -4.1}, "O 2p": {"electrons_per_atom": 5.1, "centre_eV": -4.85, "lower_mark_eV": -8.4, "upper_mark_eV": -2.4}}, "shares_within_0.3_eV_of_the_valence_band_top_percent": {"Fe 3d": 94, "O 2p": 5, "the rest": 1}, "shares_within_0.3_eV_of_the_conduction_band_bottom_percent": {"Fe 3d": 94, "O 2p": 2, "P 3p": 1, "the rest": 3}, "shares_of_the_highest_filled_state_percent": {"Fe 3d": 95, "O 2p": 5, "the rest": 1}, "shares_of_the_lowest_empty_state_percent": {"Fe 3d": 87, "O 2p": 2, "P 3p": 1, "Sr 4d": 1, "the rest": 9}}, "ground_state": {"method": "r²SCAN+U", "program": "our DFT code", "energy_above_hull_meV_per_atom": 0, "magnetic_order": "antiferromagnetic"}, "notes_on_the_results": {"notes": ["What a shell has below the lowest energy that is counted, as in the 2s bands of N, O and F, is left out, so its count can be short. That limit may run through a band here, so the marks and centres of P 3p may depend on it.", "The remaining notes are on the crystal's structure and ground state.", "The electrons with a U may settle in several states, and this is the lowest that a search found in this cell."]}, "run_times": {"this_property": ["Our DFT code, r²SCAN+U single point with density of states, 2 runs (44 atoms, 48 k-points, 392-point k-mesh for the density of states, spin-polarised): 7.3 to 7.6 min each on 16 vCPUs (AMD EPYC).", "Of these, the runs added for the analysis of the shells (methods run: r²SCAN+U) used 2.0 vCPU-hours.", "Of these, the runs added for the analysis of the band edges (methods run: r²SCAN+U) used 2.0 vCPU-hours.", "A calculation may also rest on runs that weren't added for it."]}}